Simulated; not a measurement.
{"formula": "Sr4Pd5P5", "space_group": "Cmcm", "property": "relaxed structure and formation energy", "method": {"name": "r²SCAN", "program": "dft", "known_error": "On compounds other than oxides and halides in our tests, it missed measured formation enthalpies by 0.06 eV per atom and volumes by 1.6% on average. Its competing phases and elements may have used any of our builds. Put on one zero, their energies agreed within 0.13 meV per atom in nine of ten, but about one magnetic run in fifty ended in another state."}, "notes": ["A learned potential took the relaxation's first steps, and DFT finished it. No distortion of lower symmetry was looked for, except any that an order of spins or orbitals brings, so the crystal may be unstable against one.", "The hull is built from a list of measured and predicted phases of these elements, in the same method. Most of those were relaxed by a learned potential and then loosely by DFT, which in a few left the potential's cell as it was.", "In our tests the cohesive energies of 22 transition metals missed by 0.4 eV per atom on average, and a compound carries its elements' errors in proportion.", "The states at the Fermi level are averaged over about 0.1 eV.", "A label such as Sr1 counts that element's sites, in the structure's order.", "The formation energy is relative to fcc Sr (ferromagnetic in r²SCAN, unlike the real metal; the moments lower that metal by about 8 meV per Sr atom), fcc Pd (ferromagnetic in r²SCAN, unlike the real metal; the moments lower that metal by about 10 meV per Pd atom) and black P (measured enthalpies usually start from red P or else from white P, which lies higher).", "Our list of phases has no other structure of this formula, so none was compared."], "structure": {"cell": {"a": 4.175, "b": 31.469, "c": 8.645}, "sites": [["Sr", "8f", 0, 0.1936, 0.0043], ["Sr", "8f", 0, 0.4208, -0.0006], ["Pd", "4a", 0, 0, 0], ["Pd", "4c", 0, 0.1183, 0.25], ["Pd", "4c", 0, 0.5, 0.25], ["Pd", "4c", 0, 0.7337, 0.25], ["Pd", "4c", 0, 0.8801, 0.25], ["P", "4c", 0, 0.0424, 0.25], ["P", "4c", 0, 0.2711, 0.25], ["P", "4c", 0, 0.3431, 0.25], ["P", "4c", 0, 0.6562, 0.25], ["P", "4c", 0, 0.9565, 0.25]], "relaxed_in": "r²SCAN", "before_relaxation": {"source": "a measured one from the Crystallography Open Database", "space_group": "Cmcm", "cell": {"a": 4.177, "b": 31.377, "c": 8.581}, "sites": [["Sr", "8f", 0, 0.1937, 0.0036], ["Sr", "8f", 0, 0.4205, 0], ["Pd", "4a", 0, 0, 0], ["Pd", "4c", 0, 0.1182, 0.25], ["Pd", "4c", 0, 0.5002, 0.25], ["Pd", "4c", 0, 0.7332, 0.25], ["Pd", "4c", 0, 0.8803, 0.25], ["P", "4c", 0, 0.0422, 0.25], ["P", "4c", 0, 0.2712, 0.25], ["P", "4c", 0, 0.3431, 0.25], ["P", "4c", 0, 0.6556, 0.25], ["P", "4c", 0, 0.9568, 0.25]]}}, "values": {"formation_energy_eV_per_atom": -1.061, "energy_above_hull_meV_per_atom": 0, "cohesive_energy_eV_per_atom": 4.25, "band_gap_eV": 0.0, "states_at_fermi_level_per_eV_per_atom": 0.35, "unenhanced_sommerfeld_coefficient_mJ_per_K2_per_mol_of_atoms": 0.81, "density_g_per_cm3": 6.07, "volume_Å3_per_atom": 20.28, "magnetic_order": "none", "dimensions_of_bonding": 3, "is_polar": false, "nearest_neighbours_Å": {"P–P": 2.27, "Pd–P": 2.39, "Sr–Pd": 3.17, "Sr–P": 3.2}, "neighbours": {"Sr1": "5 Pd at 3.17 to 3.23 Å and 7 P (2 at 3.20, 3 at 3.23 and 2 at 3.24 Å)", "Sr2": "6 P at 3.21 to 3.27 Å and 8 Pd at 3.24 to 3.30 Å [SrP₆ trigonal prism]", "Pd1": "4 P (2 at 2.54 and 2 at 2.56 Å), 4 Pd at 3.00 Å and 4 Sr at 3.25 Å", "Pd2, Pd4 and Pd5": "3 P at 2.39 to 2.44 Å and 6 Sr at 3.17 to 3.27 Å [PdP₃ trigonal plane]", "Pd3": "4 P (2 at 2.48 and 2 at 2.50 Å) and 4 Pd at 3.00 Å", "P1 and P5": "5 Pd at 2.39 to 2.56 Å, 1 P at 2.70 Å and 4 Sr at 3.21 to 3.22 Å", "P2 and P3": "1 P at 2.27 Å, 2 Pd at 2.39 to 2.40 Å and 6 Sr at 3.23 to 3.27 Å", "P4": "3 Pd (2 at 2.40 and 1 at 2.44 Å) and 6 Sr (4 at 3.20 and 2 at 3.24 Å)"}, "lowest_mixture_of_other_formulas": [{"formula": "Sr5Pd6P6", "space_group": "Pmma", "share_of_atoms": 0.607, "formation_energy_eV_per_atom": -1.072, "structure_is_by_analogy": true}, {"formula": "Sr3Pd4P4", "space_group": "Pmmm", "share_of_atoms": 0.393, "formation_energy_eV_per_atom": -1.043, "structure_is_from": "OQMD"}], "energy_above_that_mixture_meV_per_atom": 0}, "measured": ["Measured at an unlisted temperature: a = 4.177 Å, b = 31.377 Å and c = 8.581 Å (Johrendt and Mewis, Zeitschrift für anorganische und allgemeine Chemie 607, 169, 1992; COD 1536249). The relaxed volume is 1.0% larger. In the measured cell, the relaxed fractional coordinates put every atom within 0.02 Å of its measured place.", "Measured: volume 20.08 Å³/atom (diffraction)."], "notes_on_the_results": {"notes": ["Through its 7 P, Sr1 shares faces with 4 Sr, edges with 6 Sr and 5 Pd, and corners with 10 Sr and 6 Pd. Through its 6 P, Sr2 shares faces with 2 Sr, edges with 4 Sr and 8 Pd, and corners with 8 Sr (Sr–P–Sr 136 to 139°) and 9 Pd. Through its 3 to 4 P, each Pd shares edges with 4 to 6 Sr and 0 to 6 Pd, and corners with 4 to 8 Sr and 4 to 8 Pd (Pd–P–Pd 120 to 123°).", "The relaxed crystal is itself among the listed phases, one from the Materials Project, and the Materials Project or the COD lists a sample in its space group.", "No lower state came from starting with parallel spins."]}, "run_times": {"relaxation_and_ground_state": ["The learned potential PET-MAD, first guess at the structure, which DFT may not use (28 atoms): 11 s on 4 vCPUs (AMD EPYC).", "r²SCAN single point, 5 runs (28 atoms): from 15 s (80 k-points, light settings) to 29 s (240 k-points) on 16 vCPUs (AMD EPYC), summing to 2.0 min.", "r²SCAN relaxation, 2 runs (28 atoms): 30 s (80 k-points, 5 steps) and 65 s (240 k-points, 4 steps) on 16 vCPUs (AMD EPYC).", "r²SCAN single point with band energies (28 atoms, 120 k-points, bands at 98 k-points): 50 s on 16 vCPUs (AMD EPYC).", "Together these used 71 vCPU-minutes."]}}